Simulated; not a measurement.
{"subject": "A step of wet etching: the Si–O bond of Si(OSiH₃)(OH)₂–OSiH₃, attacked in water by water, helped by NH₃, with 3 further water molecules", "context": "The cluster is a free molecule that stands for one site of SiO₂, with no lattice to hold it. The etchant is met in ammonia and the SC-1 clean. Clusters and etchants are crossed systematically, so this needn't be a workable etch, and one step's rate isn't a film's etch rate.", "cluster_smiles": "O[Si:1](O)(O[SiH3])[O:2][SiH3]", "etchant_smiles": "[OH2:3].N", "numbered_atoms": "1 is the centre, 2 leaves it, and 3 or an atom like it attacks. Protons on N, O, S and halogens are free to move, so the names are of the starting forms.", "total_charge": 0, "method": {"search": "A learned potential (OrbMol-v2), with a correction for the solvent that we fitted to DFT, searched at random for the complexes, intermediates and saddles, with protons passing directly or by way of the other molecules. It kept only paths on which the named etchant breaks the named bond, though a water may bind the centre too, and which leave the cluster's other bonds whole. So an attack by another of the molecules, on another bond or on a capping group may be faster. Most of that search ran on a quicker network that we taught to copy the potential, which then refined the lowest. All structures are closed shells, so no path by way of radicals, or of the solid's own electrons and holes, was searched.", "structures_and_vibrations": "B3LYP-D4 in PySCF, in a C-PCM continuum of water with SMD's radii (but at least 2 Å for metals), then converged the lowest candidates, followed each saddle downhill to both its ends by relaxations in short steps, and gave the vibrations, by differences of its forces. Its basis is def2-SVP on H to F, and def2-TZVP on heavier atoms without the main groups' f functions, with diffuse functions on N, chalcogens and halogens. Every structure, vibration and energy here is from DFT or beyond. ", "energies": "Final energies are single points by PySCF, in the def2-TZVPD basis with density fitting, in SMD's continuum of water at 25 °C, with SMD18's radii for Br and I and at least 2 Å for each metal. Elements past Kr have def2's scalar-relativistic core potentials, and there is no other relativity, no spin–orbit coupling and no counterpoise correction. The second continuum is C-PCM, with 1.2 times the van der Waals radii (1.32 Å for H, and at least 2.4 Å for metals) and no surface tensions. The values in a vacuum are on the same structures. There most ions with two or more negative charges don't bind their last electrons, which only the basis holds in. CCSD(T) is a composite estimate of its basis limit in a vacuum, with ωB97M-V's solvation energy added: Hartree–Fock in quadruple zeta, MP2's correlation extrapolated from triple and quadruple zeta (both by PySCF), and Psi4's DLPNO-CCSD(T) less its local MP2 in triple zeta, with its normal cut-offs, but for a tight one on pairs and looser ones on triples. The bases are jun-cc-pV(n+d)Z for H, B to F and Al to Cl, cc-pwCVnZ for the d block, and aug-cc-pwCVnZ less its highest diffuse shell for the heavier p block, with core potentials from Cu on. The d block's outer cores and the heavier p block's d shells are correlated, and other cores are frozen. On 14 small reactions of ours, the local approximation was 0.014 eV (0.6% of their mean size) from canonical CCSD(T) on average, and at most 0.04 eV (3%), and bound every complex a little too weakly.", "charges_and_bond_orders": "Charges, Wiberg's bond orders (both in intrinsic atomic orbitals) and frontier levels are ωB97M-V's in SMD. Atoms are numbered by their lines in that point's own structure, and angles are in degrees.", "free_energies": "A free energy adds to each method's energy the zero-point and thermal terms of a rigid rotor and harmonic oscillator, with Grimme's free-rotor entropy for soft modes, at 1 mol/L. Each state is the lowest arrangement that was found for it, with no symmetry number or entropy of conformers, so values are for one bond. Changes of conformer and of hydrogen bonds, the moves of protons away from an intermediate's centre or within the reactants' and products' complexes, and a metal's uptake of water are all taken to be fast.", "barriers_and_rates": "The barrier is the largest rise in free energy along the path, from the separate reactants, their complex, or any intermediate that is reached before that rise's top. B3LYP-D4, with estimated thermal terms, judges which minima off the path are so reached. But where such a minimum seemed deep enough to raise the barrier, and its way in lay within about 30 kJ/mol of that top, ωB97M-V at 25 °C settles it for all methods. Every method's barrier is along the path that is lowest by ωB97M-V, which needn't be its own lowest. Rates are Eyring's, with no tunnelling or recrossing. The continuum is that of pure water at 25 °C at every temperature, which is a rough stand-in for a hot or concentrated bath, and its own entropy is counted in the energy. Bringing molecules together costs a gas's entropy here, so a barrier from the separate reactants probably grows too fast with temperature, by roughly 15 kJ/mol in 100 K, and these rates give no reliable activation energy."}, "known_errors": "These calculations missed their check against measurements, in every method. On 31 measured rates of molecules in water, ωB97M-V's barriers are 13 kJ/mol (17%) off on average, which is over a hundredfold in rate. It orders 49 of 53 clearly different pairs of molecules' rates rightly, but its differences are about as far off as the measured ones are large. Against 19 etch rates of Si, Ge and their compounds, each taken as one site's barrier, it's 27 kJ/mol (30%) off, and orders only 16 of 21 clear pairs rightly, so it doesn't predict selectivities. Its 22 activation energies are 30 kJ/mol (51%) too low on average. No molecule tested an oxidation, fluoride's attack on Si, or any bond of Si or Ge but Si–O, and nothing tested HfO₂, ZrO₂, a low-k film or any III–V compound but AlN. For Si–O bonds, ωB97M-V's barriers are 13 kJ/mol (19%) too high on average for four methylsiloxanes with H₃O⁺ and OH⁻, but 30 (30%) too low against six etch rates of silica. Water's own path also runs in such a bath, so a barrier above water's doesn't mean that this etchant slows the step. In our own tests, three new searches in place of the one, with an earlier and less thorough way of following them up, moved 102 barriers by 4 kJ/mol (6%) on average, 13 of them by over 10, and by at most 26. Converging and vibrating the structures again in a triple-zeta basis on every atom moved 21 smaller cases' barriers by 1.2 kJ/mol (1.4%) on average, and by at most 4. The forces leave out the grid's response. Adding it, on a finer grid, moved 34 structures' free energies by 0.3 kJ/mol on average (0.4% of a typical barrier), and by at most 3.", "separate_reactants": {"about": "The zero of every level is the cluster alone at 1 mol/L, and the etchant together with its waters at 1 mol/L, each in the continuum.", "cluster": {"centre": "Si2", "centre's_charge": 1.96, "centre's_neighbours": [{"atoms": "Si2–O6", "group": "O(Si), which leaves", "length_ang": 1.619, "bond_order": 0.73, "charge": -1.02, "hydrogen_bonds_accepted": 0}, {"atoms": "Si2–O1", "group": "OH", "length_ang": 1.633, "bond_order": 0.76, "charge": -0.91, "hydrogen_bonds_accepted": 0, "angle_from_the_leaving_atom": 105}, {"atoms": "Si2–O3", "group": "OH", "length_ang": 1.636, "bond_order": 0.75, "charge": -0.91, "hydrogen_bonds_accepted": 0, "angle_from_the_leaving_atom": 112}, {"atoms": "Si2–O4", "group": "O(Si)", "length_ang": 1.619, "bond_order": 0.72, "charge": -1.02, "hydrogen_bonds_accepted": 0, "angle_from_the_leaving_atom": 111}], "highest_filled_eV": -11.099, "lowest_empty_eV": 0.637, "imaginary_modes_counted_as_real_per_cm": ["16i"]}, "etchant_with_its_waters": {"molecules": "NH₃ + 4 H₂O", "highest_filled_eV": -10.638, "imaginary_modes_counted_as_real_per_cm": ["34i"]}}, "mechanism": "associative: the centre takes a new group, and the bond breaks afterwards", "lowest_path_found": [{"point": "the reactants' complex", "molecules": "Si₃H₇O₄⁻ + NH₄⁺ + 4 H₂O", "free_energy_at_25_C_kJ_per_mol": {"ωB97M-V": 11.7, "PBE0-D3(BJ)": 1.9, "r²SCAN-D4": -0.6, "LC-ωPBE-D3(BJ)": 7.5, "ωB97M-V in C-PCM": 18.6}, "energy_without_thermal_terms_by_ωB97M-V_kJ_per_mol": -57.0, "centre": "Si2", "centre's_charge": 1.88, "centre's_neighbours": [{"atoms": "Si2–O6", "group": "O(Si), which leaves", "length_ang": 1.652, "bond_order": 0.67, "charge": -1.03, "hydrogen_bonds_accepted": 0}, {"atoms": "Si2–O1", "group": "OH", "length_ang": 1.645, "bond_order": 0.74, "charge": -0.94, "hydrogen_bonds_accepted": 0, "angle_from_the_leaving_atom": 109}, {"atoms": "Si2–O3", "group": "O", "length_ang": 1.59, "bond_order": 0.92, "charge": -1.04, "hydrogen_bonds_accepted": 3, "angle_from_the_leaving_atom": 110}, {"atoms": "Si2–O4", "group": "O(Si)", "length_ang": 1.644, "bond_order": 0.69, "charge": -1.02, "hydrogen_bonds_accepted": 0, "angle_from_the_leaving_atom": 106}], "imaginary_modes_counted_as_real_per_cm": ["43i"]}, {"point": "saddle 1", "what": "Between the two ends of its descents, Si2–O10 forms and H27 moves from O10 to N9.", "unstable_mode_per_cm": "540i", "that_mode_mostly_changes": ["N9–H27", "O10–H27"], "free_energy_at_25_C_kJ_per_mol": {"ωB97M-V": 54.2, "PBE0-D3(BJ)": 54.0, "r²SCAN-D4": 42.3, "LC-ωPBE-D3(BJ)": 54.4, "ωB97M-V in C-PCM": 60.5}, "energy_without_thermal_terms_by_ωB97M-V_kJ_per_mol": -16.9, "centre": "Si2", "centre's_charge": 1.85, "centre's_neighbours": [{"atoms": "Si2–O6", "group": "O(Si), which leaves", "length_ang": 1.677, "bond_order": 0.65, "charge": -1.03, "hydrogen_bonds_accepted": 0}, {"atoms": "Si2–O1", "group": "OH", "length_ang": 1.662, "bond_order": 0.73, "charge": -0.92, "hydrogen_bonds_accepted": 0, "angle_from_the_leaving_atom": 119}, {"atoms": "Si2–O3", "group": "OH", "length_ang": 1.676, "bond_order": 0.7, "charge": -0.92, "hydrogen_bonds_accepted": 0, "angle_from_the_leaving_atom": 119}, {"atoms": "Si2–O4", "group": "O(Si)", "length_ang": 1.726, "bond_order": 0.57, "charge": -1.03, "hydrogen_bonds_accepted": 0, "angle_from_the_leaving_atom": 93}, {"atoms": "Si2–O10", "group": "OH₂", "length_ang": 1.932, "bond_order": 0.4, "charge": -0.74, "hydrogen_bonds_accepted": 1, "angle_from_the_leaving_atom": 86}], "other_changing_bonds": [{"atoms": "N9–H27", "length_ang": 1.365, "bond_order": 0.37}, {"atoms": "O10–H27", "length_ang": 1.153, "bond_order": 0.48}]}, {"point": "intermediate 1", "what": "an adduct", "molecules": "Si₃H₉O₅⁻ + NH₄⁺ + 3 H₂O", "free_energy_at_25_C_kJ_per_mol": {"ωB97M-V": 35.0, "PBE0-D3(BJ)": 34.4, "r²SCAN-D4": 28.2, "LC-ωPBE-D3(BJ)": 34.4, "ωB97M-V in C-PCM": 39.7}, "energy_without_thermal_terms_by_ωB97M-V_kJ_per_mol": -51.6, "centre": "Si2", "centre's_charge": 1.85, "centre's_neighbours": [{"atoms": "Si2–O6", "group": "O(Si), which leaves", "length_ang": 1.801, "bond_order": 0.5, "charge": -1.02, "hydrogen_bonds_accepted": 1}, {"atoms": "Si2–O1", "group": "OH", "length_ang": 1.696, "bond_order": 0.66, "charge": -0.87, "hydrogen_bonds_accepted": 1, "angle_from_the_leaving_atom": 89}, {"atoms": "Si2–O3", "group": "OH", "length_ang": 1.7, "bond_order": 0.65, "charge": -0.88, "hydrogen_bonds_accepted": 1, "angle_from_the_leaving_atom": 89}, {"atoms": "Si2–O4", "group": "O(Si)", "length_ang": 1.741, "bond_order": 0.56, "charge": -1.04, "hydrogen_bonds_accepted": 0, "angle_from_the_leaving_atom": 178}, {"atoms": "Si2–O10", "group": "OH", "length_ang": 1.685, "bond_order": 0.69, "charge": -0.91, "hydrogen_bonds_accepted": 0, "angle_from_the_leaving_atom": 89}]}, {"point": "saddle 2", "what": "Between the two ends of its descents, Si2–O6 breaks.", "unstable_mode_per_cm": "198i", "that_mode_mostly_changes": ["Si2–O6"], "free_energy_at_25_C_kJ_per_mol": {"ωB97M-V": 67.5, "PBE0-D3(BJ)": 64.7, "r²SCAN-D4": 57.4, "LC-ωPBE-D3(BJ)": 69.1, "ωB97M-V in C-PCM": 70.3}, "energy_without_thermal_terms_by_ωB97M-V_kJ_per_mol": -16.3, "centre": "Si2", "centre's_charge": 1.89, "centre's_neighbours": [{"atoms": "Si2–O6", "group": "O(Si), which leaves", "length_ang": 2.341, "bond_order": 0.21, "charge": -1.05, "hydrogen_bonds_accepted": 1}, {"atoms": "Si2–O1", "group": "OH", "length_ang": 1.655, "bond_order": 0.72, "charge": -0.88, "hydrogen_bonds_accepted": 1, "angle_from_the_leaving_atom": 79}, {"atoms": "Si2–O3", "group": "OH", "length_ang": 1.682, "bond_order": 0.66, "charge": -0.89, "hydrogen_bonds_accepted": 1, "angle_from_the_leaving_atom": 172}, {"atoms": "Si2–O4", "group": "O(Si)", "length_ang": 1.635, "bond_order": 0.7, "charge": -1.01, "hydrogen_bonds_accepted": 0, "angle_from_the_leaving_atom": 84}, {"atoms": "Si2–O10", "group": "OH", "length_ang": 1.652, "bond_order": 0.73, "charge": -0.89, "hydrogen_bonds_accepted": 1, "angle_from_the_leaving_atom": 79}]}, {"point": "the products' complex", "molecules": "Si₂H₆O₄ + SiH₃O⁻ + NH₄⁺ + 3 H₂O", "free_energy_at_25_C_kJ_per_mol": {"ωB97M-V": 22.8, "PBE0-D3(BJ)": 9.7, "r²SCAN-D4": 3.6, "LC-ωPBE-D3(BJ)": 20.1, "ωB97M-V in C-PCM": 25.5}, "energy_without_thermal_terms_by_ωB97M-V_kJ_per_mol": -53.3, "centre": "Si2", "centre's_charge": 1.92, "centre's_neighbours": [{"atoms": "Si2–O6", "group": "O(Si), which leaves", "length_ang": 3.584, "bond_order": 0, "charge": -1.03, "hydrogen_bonds_accepted": 3}, {"atoms": "Si2–O1", "group": "OH", "length_ang": 1.647, "bond_order": 0.72, "charge": -0.92, "hydrogen_bonds_accepted": 1}, {"atoms": "Si2–O3", "group": "OH", "length_ang": 1.627, "bond_order": 0.78, "charge": -0.94, "hydrogen_bonds_accepted": 0}, {"atoms": "Si2–O4", "group": "O(Si)", "length_ang": 1.636, "bond_order": 0.71, "charge": -1.02, "hydrogen_bonds_accepted": 0}, {"atoms": "Si2–O10", "group": "OH", "length_ang": 1.626, "bond_order": 0.78, "charge": -0.96, "hydrogen_bonds_accepted": 0}]}], "barrier": {"at_25_C_kJ_per_mol": {"ωB97M-V": 67.5, "PBE0-D3(BJ)": 64.7, "r²SCAN-D4": 58.0, "LC-ωPBE-D3(BJ)": 69.1, "ωB97M-V in C-PCM": 70.3}, "range_over_the_methods_kJ_per_mol": 12.3, "that_range_as_percent_of_ωB97M-V's_barrier": 18, "by_ωB97M-V_it_runs": "from the separate reactants to saddle 2", "its_parts_by_ωB97M-V_kJ_per_mol": {"energy_in_a_vacuum": -11.8, "the_continuum": -4.5, "zero_point_energy": 18.8, "thermal_enthalpy": -6.8, "minus_T_times_entropy": 71.9}, "the_same_rise_by_the_structures'_B3LYP-D4_kJ_per_mol": 70.3}, "rates": [{"celsius": 25, "barrier_by_ωB97M-V_kJ_per_mol": 67.5, "log10_of_the_rate_per_second_with_1_mol_per_L_of_etchant": {"ωB97M-V": 1.0, "PBE0-D3(BJ)": 1.5, "r²SCAN-D4": 2.6, "LC-ωPBE-D3(BJ)": 0.7, "ωB97M-V in C-PCM": 0.5}, "log10_of_the_dilute_rate_constant_from_the_separate_reactants_by_ωB97M-V_L_per_mol_s": 1.0}, {"celsius": 80, "barrier_by_ωB97M-V_kJ_per_mol": 80.4, "log10_of_the_rate_per_second_with_1_mol_per_L_of_etchant": {"ωB97M-V": 1.0, "PBE0-D3(BJ)": 1.4, "r²SCAN-D4": 2.5, "LC-ωPBE-D3(BJ)": 0.7, "ωB97M-V in C-PCM": 0.6}}], "net_reaction": {"about": "That bond's reaction with the neutral reagent, between separate molecules in the continuum with no explicit water, each at 1 mol/L but for water, which is pure. Against eight measured equilibria, ωB97M-V's net reactions are 28 kJ/mol (109%) too favourable for the four in which HF replaces a borate's OH, and 6 (47%) off on average for the rest.", "smiles": "O + O[Si](O)(O[SiH3])O[SiH3] >> O[SiH3] + O[Si](O)(O)O[SiH3]", "free_energy_at_25_C_kJ_per_mol": {"ωB97M-V": 6.2, "PBE0-D3(BJ)": 7.0, "r²SCAN-D4": 5.2, "LC-ωPBE-D3(BJ)": 8.9, "CCSD(T)": 8.4, "ωB97M-V in C-PCM": 6.6}, "energy_without_thermal_terms_by_ωB97M-V_kJ_per_mol": 19.2}, "other_saddles_or_held_points": {"about": "These are the structures' own B3LYP-D4 energies, with no thermal terms, above the reactants' complex. None is on the paths above.", "list": [{"between": ["intermediate 1", "an adduct"], "is_a_saddle": true, "energy_kJ_per_mol": 56.3, "changing_bonds_ang": ["N–H 1.34", "O–H 1.17"]}, {"between": ["the reactants' complex", "an adduct"], "is_a_saddle": true, "energy_kJ_per_mol": 62.3, "changing_bonds_ang": ["Si–O 2.27"]}, {"between": ["the products' complex", "an adduct"], "is_a_saddle": true, "energy_kJ_per_mol": 85.1, "changing_bonds_ang": ["Si–O 2.12", "O–H 1.02"]}, {"between": ["intermediate 1", "an adduct"], "is_a_saddle": true, "energy_kJ_per_mol": 91.0, "changing_bonds_ang": ["O–H 1.25", "O–H 1.17"]}]}, "starts_in_the_search": 10142, "series": ["Si–OSiH₃, with OH or OSiH₃ on the centre, in which what changes is the number of OSiH₃ groups on the centre", "Si(OSiH₃)–OSiH₃, with OH or F on the centre, in which what changes is the number of F groups on the centre", "Si(OSiH₃)(OH)₂–OSiH₃ with each etchant"], "structures_ang": {"the separate cluster": ["O -2.441 0.734 0.450", "Si -0.810 0.674 0.385", "O -0.113 2.071 0.872", "O -0.294 0.429 -1.129", "Si 0.935 0.482 -2.228", "O -0.396 -0.566 1.340", "Si 0.429 -1.984 1.510", "H -2.897 1.464 0.005", "H -0.295 2.407 1.763", "H 0.892 1.777 -2.947", "H 2.237 0.339 -1.533", "H 0.745 -0.633 -3.183", "H 1.373 -1.848 2.644", "H 1.174 -2.278 0.263", "H -0.540 -3.069 1.789"], "the reactants' complex": ["O -1.287 -1.308 -0.704", "Si 0.259 -0.761 -0.573", "O 0.686 -0.377 0.910", "O 1.165 -1.976 -1.209", "Si 2.497 -2.295 -2.114", "O 0.454 0.536 -1.577", "Si -0.154 1.268 -2.914", "O 0.473 2.181 1.548", "N -1.147 -0.735 2.808", "O -2.013 2.626 0.544", "O 3.097 -1.085 1.818", "O -3.028 0.141 0.835", "H -1.978 -0.815 -0.198", "H 3.585 -1.437 1.060", "H 3.724 -2.124 -1.294", "H 2.564 -1.379 -3.281", "H 2.415 -3.696 -2.587", "H -1.281 2.159 -2.537", "H 0.921 2.080 -3.531", "H -0.640 0.264 -3.894", "H 0.622 1.224 1.281", "H 1.175 2.683 1.110", "H -0.348 -0.640 2.094", "H -1.222 -1.699 3.145", "H -0.992 -0.111 3.606", "H -2.739 1.084 0.705", "H -1.082 2.516 0.875", "H -1.923 2.844 -0.396", "H 2.204 -0.830 1.449", "H -3.987 0.127 0.703", "H -2.021 -0.465 2.317"], "saddle 1": ["O -0.281 1.488 0.577", "Si 0.690 0.140 0.536", "O 2.123 0.105 -0.332", "O 1.521 0.576 1.985", "Si 1.507 1.841 3.007", "O 0.113 -1.294 1.186", "Si 0.329 -1.962 2.674", "O -2.014 2.294 -1.519", "N 0.514 -2.733 -1.805", "O -0.171 -0.414 -1.103", "O -0.074 1.362 -3.217", "O -2.899 -0.257 -1.019", "H -0.882 1.702 -0.165", "H 2.032 -0.080 -1.277", "H 1.884 3.115 2.337", "H 0.182 2.039 3.654", "H 2.501 1.577 4.081", "H 1.753 -2.283 2.944", "H -0.441 -3.232 2.678", "H -0.193 -1.101 3.763", "H -1.371 2.159 -2.256", "H -2.336 3.205 -1.590", "H -0.135 -3.432 -1.436", "H 1.445 -2.960 -1.444", "H 0.543 -2.846 -2.822", "H -1.160 -0.444 -1.028", "H 0.137 -1.475 -1.433", "H 0.755 1.862 -3.182", "H 0.007 0.682 -2.505", "H -2.822 0.712 -1.168", "H -3.260 -0.346 -0.123"], "intermediate 1": ["O -1.553 0.580 0.310", "Si -0.910 -0.563 -0.764", "O 0.766 -0.830 -0.864", "O -0.807 0.684 -1.974", "Si 0.211 1.157 -3.146", "O -0.998 -1.805 0.538", "Si -1.776 -3.238 0.640", "O 0.395 -0.986 2.731", "N 1.551 1.501 1.995", "O -1.956 -1.506 -1.689", "O 2.957 0.710 -0.336", "O -0.492 3.024 0.693", "H -1.760 0.202 1.177", "H 1.040 -1.577 -0.313", "H -0.499 2.112 -4.038", "H 0.688 0.020 -3.982", "H 1.412 1.855 -2.608", "H -1.452 -3.826 1.969", "H -3.254 -3.100 0.557", "H -1.338 -4.205 -0.401", "H -0.240 -0.935 3.460", "H -0.128 -1.317 1.956", "H 1.096 0.619 2.325", "H 0.827 2.155 1.626", "H 2.065 1.940 2.765", "H 2.200 1.271 1.211", "H -2.166 -1.106 -2.544", "H 3.042 1.429 -0.981", "H 2.160 0.201 -0.628", "H -0.928 2.164 0.460", "H -0.154 3.372 -0.145"], "saddle 2": ["O -1.160 0.956 -0.173", "Si -0.183 0.148 0.891", "O 0.316 1.431 1.856", "O -0.996 -0.817 1.932", "Si -0.944 -1.542 3.405", "O -0.660 -1.534 -0.666", "Si -1.466 -2.874 -0.267", "O 0.240 3.059 -1.494", "N 0.319 -0.870 -3.021", "O 1.336 -0.326 0.444", "O 2.149 1.093 -1.994", "O 1.719 3.567 0.808", "H -1.522 0.329 -0.823", "H -0.381 1.872 2.364", "H -0.992 -0.520 4.480", "H -2.122 -2.432 3.516", "H 0.300 -2.337 3.546", "H -2.873 -2.617 0.168", "H -0.821 -3.647 0.839", "H -1.554 -3.811 -1.431", "H 0.744 3.406 -0.722", "H -0.356 2.392 -1.091", "H -0.122 -1.203 -2.089", "H 0.764 -1.654 -3.508", "H -0.398 -0.467 -3.632", "H 1.034 -0.144 -2.798", "H 1.262 -1.130 -0.100", "H 1.520 1.850 -1.923", "H 2.090 0.675 -1.113", "H 1.262 2.809 1.245", "H 1.498 4.339 1.350"], "the products' complex": ["O -0.757 1.618 0.682", "Si 0.516 0.936 1.473", "O 1.600 2.103 1.805", "O 0.002 0.340 2.907", "Si -0.283 -1.081 3.691", "O -0.442 -1.710 -0.746", "Si -0.400 -3.322 -0.634", "O 0.153 2.506 -1.752", "N 0.028 -0.154 -2.865", "O 1.198 -0.241 0.582", "O 2.467 3.331 -0.456", "O -2.500 -0.225 -0.100", "H -1.491 0.988 0.418", "H 1.986 2.578 1.022", "H -1.128 -0.787 4.871", "H -0.987 -2.029 2.793", "H 0.997 -1.686 4.134", "H 0.661 -3.792 0.308", "H -0.124 -3.977 -1.949", "H -1.692 -3.887 -0.137", "H -0.390 3.191 -2.171", "H -0.295 2.292 -0.897", "H -0.164 -0.819 -2.044", "H 0.920 -0.396 -3.307", "H -0.716 -0.239 -3.564", "H 0.070 0.830 -2.525", "H 0.573 -0.855 0.060", "H 1.713 3.095 -1.047", "H 3.241 2.898 -0.846", "H -1.777 -0.883 -0.344", "H -2.980 -0.625 0.640"]}, "run_times": ["search by a learned potential (OrbMol-v2) plus a model of solvation (31 atoms): 700 s on 32 vCPUs (AMD EPYC).", "convergence of saddles, with the descents to their ends, by B3LYP-D4 in C-PCM water, in PySCF, 6 runs (31 atoms): 265 to 1,129 s each on 16 vCPUs (AMD EPYC, Intel Xeon).", "relaxation of the lowest candidates by B3LYP-D4 in C-PCM water, in PySCF, 3 runs (31 atoms): 445 to 629 s each on 16 vCPUs (AMD EPYC).", "vibrations by B3LYP-D4 in C-PCM water, in PySCF, 5 runs (31 atoms): 669 to 908 s each on 32 vCPUs (AMD EPYC, Intel Xeon).", "def2-TZVPD single points in PySCF, in four functionals in SMD water, and in ωB97M-V also in C-PCM and a vacuum, 7 runs (31 atoms): 550 to 919 s each on 8 vCPUs (AMD EPYC, Intel Xeon).", "search by a learned potential (OrbMol-v2) plus a model of solvation, 3 runs (12 to 16 atoms): 74 to 433 s each on 16 vCPUs (AMD EPYC).", "relaxation of the lowest candidates by B3LYP-D4 in C-PCM water, in PySCF, 5 runs (3 to 16 atoms): 17 to 315 s each on 4 vCPUs (AMD EPYC, Intel Xeon).", "vibrations by B3LYP-D4 in C-PCM water, in PySCF (15 atoms): 145 s on 16 vCPUs (AMD EPYC).", "vibrations by B3LYP-D4 in C-PCM water, in PySCF, 4 runs (3 to 16 atoms): 7 to 267 s each on 4 vCPUs (AMD EPYC).", "search by a learned potential (OrbMol-v2) plus a model of solvation, 2 runs (3 to 6 atoms): 10 to 18 s each on 4 vCPUs (AMD EPYC).", "def2-TZVPD single points in PySCF, in four functionals in SMD water, and in ωB97M-V also in C-PCM and a vacuum, 5 runs (3 to 16 atoms): 18 to 253 s each on 4 vCPUs (AMD EPYC)."]}